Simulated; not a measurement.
{"formula": "C2H5KN3O4PS", "space_group": "P-1", "property": "Seebeck coefficient against doping and temperature", "of": {"carriers": "electrons"}, "method": {"name": "Boltzmann equation at a constant relaxation time, on r²SCAN's bands with spin–orbit coupling and without rVV10", "program": "The DFT code and BoltzTraP2 26.3.1", "known_error": "In our only tests with gaps over 1 eV in r²SCAN, on three oxides and TiCoSb, whose gaps reach 2.2 eV, it fell short of all 14 measured coefficients, typically by a third. Our checks add no k-points between the lines that a note describes, so a value can occasionally be off by several times what they show, above all where many bands cross near an edge, as in a supercell."}, "notes": ["Each mass is that of one parabolic band with as many electrons and the same conductivity or Seebeck coefficient.", "While one sign of carrier conducts, the coefficient depends on how the relaxation time changes with energy, and not on its length. The second set of values has scattering in proportion to the density of states, which in doped crystals missed measurements by more, nearly always falling short, and sometimes had the wrong sign.", "The highest power factor is sought among the dopings of 10¹⁷ to 10²¹ per cm³ that give the coefficient the carriers' own sign, and leave the Fermi level within 0.5 eV of the gap.", "Doping only moves the Fermi level in the static crystal's bands, which is crude at 10²¹ per cm³. Phonon drag and polarons are left out, and whether the crystal can be so doped or so heated isn't calculated.", "The remaining notes are on the crystal's structure and ground state.", "The gap in r²SCAN+rVV10 is typically 20 to 30% too narrow, by our tests."], "caution": "Some of these results are doubtful; see the notes after them.", "structure": {"cell": {"a": 5.978, "b": 6.793, "c": 10.458, "alpha": 87.25, "beta": 78, "gamma": 77.06}, "sites": [["K", "2i", 0.0198, 0.1759, 0.1774], ["C", "2i", 0.2878, 0.498, 0.3558], ["C", "2i", 0.3309, 0.7847, 0.4787], ["P", "2i", 0.4289, 0.2651, 0.769], ["O", "2i", 0.19, 0.355, 0.3599], ["O", "2i", 0.259, 0.8829, 0.5814], ["O", "2i", 0.3878, 0.7945, 0.9157], ["O", "2i", 0.4078, 0.8861, 0.1632], ["N", "2i", 0.2163, 0.6408, 0.4538], ["N", "2i", 0.4698, 0.5202, 0.2588], ["N", "2i", 0.4767, 0.1942, 0.6109], ["H", "2i", 0.067, 0.6329, 0.5226], ["H", "2i", 0.3845, 0.8009, 0.0094], ["H", "2i", 0.3932, 0.0842, 0.5918], ["H", "2i", 0.4568, 0.9093, 0.8811], ["H", "2i", 0.4846, 0.5895, 0.8133], ["S", "2i", 0.0966, 0.3173, 0.8498]], "relaxed_in": "r²SCAN+rVV10", "starting_structure": "a calculated one from the Materials Project"}, "values": {"net_doping_per_cm3": [1e+18, 1e+19, 1e+20, 1e+21], "seebeck_coefficient_microvolt_per_K": {"300 K": [-688, -489, -292, -101], "600 K": [-731, -532, -333, -127], "900 K": [-744, -545, -346, -137]}, "seebeck_coefficient_with_scattering_by_density_of_states_microvolt_per_K": {"300 K": [-667, -469, -275, -113], "600 K": [-737, -539, -341, -143], "900 K": [-755, -556, -357, -151]}, "seebeck_coefficient_by_axis_microvolt_per_K": {"best conducting": {"300 K": [-697, -499, -302, -108], "600 K": [-736, -538, -338, -131], "900 K": [-746, -548, -348, -138]}, "second": {"300 K": [-648, -451, -258, -86], "600 K": [-725, -527, -328, -127], "900 K": [-748, -550, -350, -147]}, "third": {"300 K": [-666, -467, -261, -26], "600 K": [-676, -477, -277, -65], "900 K": [-696, -497, -297, -88]}}, "conductivity_over_relaxation_time_1e18_per_ohm_m_s": {"300 K": [0.0057, 0.056, 0.55, 4.7], "600 K": [0.0044, 0.044, 0.44, 3.9], "900 K": [0.0036, 0.036, 0.36, 3.2]}, "conductivity_over_relaxation_time_by_axis_1e18_per_ohm_m_s": {"best conducting": {"300 K": [0.013, 0.13, 1.3, 12], "600 K": [0.011, 0.11, 1.1, 9.8], "900 K": [0.009, 0.09, 0.89, 8.0]}, "second": {"300 K": [0.0023, 0.023, 0.22, 1.6], "600 K": [0.0016, 0.016, 0.15, 1.3], "900 K": [0.0013, 0.013, 0.13, 1.1]}, "third": {"300 K": [0.0017, 0.017, 0.16, 0.82], "600 K": [0.0009, 0.009, 0.086, 0.53], "900 K": [0.00058, 0.0058, 0.056, 0.38]}}, "fermi_level_above_the_conduction_band_bottom_eV": {"300 K": [-0.15, -0.09, -0.03, 0.05], "600 K": [-0.35, -0.23, -0.11, 0.04], "900 K": [-0.56, -0.38, -0.2, 0.01]}, "conductivity_mass_in_electron_masses": {"300 K": [5.0, 5.0, 5.1, 6.0], "600 K": [6.3, 6.4, 6.4, 7.3], "900 K": [7.8, 7.8, 7.9, 8.9]}, "seebeck_mass_in_electron_masses": {"300 K": [4.5, 4.5, 4.4, 3.6], "600 K": [3.1, 3.1, 3.1, 2.4], "900 K": [2.3, 2.3, 2.3, 1.8]}, "highest_power_factor_over_relaxation_time_1e10_W_per_m_K2_s": {"300 K": 6.5, "600 K": 7.6, "900 K": 7.0}, "doping_at_that_power_factor_per_cm3": {"300 K": 4e+20, "600 K": 5e+20, "900 K": 5e+20}, "seebeck_coefficient_at_that_power_factor_microvolt_per_K": {"300 K": -179, "600 K": -195, "900 K": -199}, "gap_of_these_bands_eV": 4.25}, "ground_state": {"method": "r²SCAN+rVV10", "program": "dft", "energy_above_hull_meV_per_atom": 83, "magnetic_order": "none"}, "notes_on_the_results": {"notes": ["The bands have a gap of 4.25 eV, against a gap of 4.25 eV without spin–orbit coupling.", "Within 0.3 eV of their bottom, the conduction bands have minima at the zone-boundary point k = (0.5, 0, 0.5) (one valley). Here k is in the reciprocal axes of the conventional cell. Valleys with a barrier of under 15 meV between them count as one. Where two bands cross, the interpolation can make the crossing look like a valley.", "The sums count the calculated bands' states within 1.2 eV of the band edges, with BoltzTraP2's limit on the Fermi function's argument (fd._FD_XMAX) set to 60. For the second set, our script finds the mean squared velocity at each energy in bins of 0.005 meV, on up to eight randomly shifted k-meshes.", "BoltzTraP2 interpolated the bands from 362 k-points that symmetry leaves distinct, and misses further points near the edges by about 1 meV. The crystal's lattice planes lie up to 10.2 Å apart, so each k-point near a band edge was put on a line of 12 across the zone, at right angles to those planes. As a check, the sums were repeated with lines of half as many, and with a Fourier series that is smoother from one line to the next, each time with other random shifts. That changes the given tables of Seebeck coefficients and conductivities by 1% or less, with a coefficient's size taken as at least 86 μV/K and at most 500.", "The values without an axis are for grains of all orientations side by side. In so low a symmetry the axes are the conductivity's principal ones, which are found anew at each doping and temperature. It can conduct under 5% as well along the third as it does at best, so the coefficient there is of little use."]}, "run_times": {"this_property": ["r²SCAN single point, 2 runs (34 atoms): 8 s (30 k-points) and 23 s (108 k-points) on 16 vCPUs (AMD EPYC).", "r²SCAN single point with band energies, 2 runs (34 atoms, 30 k-points): 14 s (bands at 52 k-points) and 20 s (bands at 109 k-points) on 16 vCPUs (AMD EPYC).", "r²SCAN+SOC single point with band energies, 2 runs (34 atoms, 30 k-points): 28 s (bands at 55 k-points) and 45 s (bands at 88 k-points) on 16 vCPUs (AMD EPYC).", "r²SCAN+SOC single point with band energies, 2 runs (34 atoms, 30 k-points): 3.0 min (bands at 132 k-points) and 15 min (bands at 133 k-points) on 16 vCPUs (Intel Xeon).", "BoltzTraP2, band interpolation and Boltzmann transport, 3 runs (34 atoms, 8 bands): from 12 s (182 irreducible k-points) to 16 s (362 irreducible k-points) on 4 vCPUs (Intel Xeon), summing to 41 s.", "BoltzTraP2, band interpolation and search for valleys (34 atoms, 8 bands, 103 irreducible k-points): 3 s on 4 vCPUs (Intel Xeon).", "Together these used 5.4 vCPU-hours."]}}